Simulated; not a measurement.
{"formula": "ZrTiPd2", "space_group": "P2_1/m", "property": "electric field gradients and quadrupole couplings", "method": {"name": "r²SCAN", "program": "our DFT code", "known_error": "In our tests on 74 crystals, none a known magnet or with a U, 83 quadrupole couplings lay typically 10% from the measured ones, but small ones can be far off, and in four salts with nearly degenerate d orbitals Fe's Mössbauer splittings were mostly 1.6 to 3 times too large."}, "notes": ["The gradients are for atoms at rest. Vzz is the tensor's principal value of largest size. A coupling is the size of eQVzz/h, for the isotope's tabulated quadrupole moment Q (Stone, IAEA, INDC(NDS)-0833, 2021). A site's number counts its element's sites in the structure's order.", "The gradients are those of the magnetic state, whose order, uneven filling of the orbitals or slight distortion can give a site a gradient or an asymmetry that the structure's symmetry forbids. Where it makes a site's atoms differ, the largest is given. An NQR line leaves out the hyperfine field of that order, which would split it.", "The remaining notes are on the crystal's structure and ground state.", "r²SCAN can give a metal moments that are too large, or that the real one lacks, and can choose the wrong order."], "caution": "Some of these results are doubtful; see the notes after them.", "structure": {"cell": {"a": 5.613, "b": 4.65, "c": 5.813, "beta": 116.18}, "sites": [["Zr", "2e", 0.2012, 0.25, 0.3819], ["Ti", "2e", 0.2097, 0.25, 0.8876], ["Pd", "2e", 0.6758, 0.25, 0.3207], ["Pd", "2e", 0.6874, 0.25, 0.8415]], "relaxed_in": "r²SCAN", "starting_structure": "a calculated one from the Alexandria database"}, "values": {"sites": {"Zr": {"Vzz_1e21_V_per_m2": 3.65, "asymmetry": 0.3, "isotope": "91Zr", "quadrupole_coupling_size_MHz": 15.5, "highest_NQR_line_MHz": 4.57}, "Ti": {"Vzz_1e21_V_per_m2": 1.21, "asymmetry": 0.6, "Vzz_axis": "towards a neighbouring Pd", "isotope": "49Ti", "quadrupole_coupling_size_MHz": 7.23, "highest_NQR_line_MHz": 1.49}, "Pd1": {"Vzz_1e21_V_per_m2": -1.68, "asymmetry": 0.62, "isotope": "105Pd", "quadrupole_coupling_size_MHz": 26.9, "highest_NQR_line_MHz": 7.57}, "Pd2": {"Vzz_1e21_V_per_m2": 2.41, "asymmetry": 0.66, "isotope": "105Pd", "quadrupole_coupling_size_MHz": 38.5, "highest_NQR_line_MHz": 10.8}}}, "ground_state": {"method": "r²SCAN", "program": "our DFT code", "energy_above_hull_meV_per_atom": 53, "magnetic_order": "antiferromagnetic"}, "notes_on_the_results": {"notes": ["The gradient at Pd1 and Pd2 is what is left of large parts that cancel. In our repeats of gradients over 0.3 × 10²¹ V/m² that passed our other checks, our DFT code's and VASP's sizes differed by over a quarter at 3 of 36 sites of Pd and 12 of 55 of Pt.", "At Zr, Pd1 and Pd2, a coarser mesh of k-points may change the gradient by up to a quarter, or by 0.04 × 10²¹ V/m² where it is small.", "The remaining notes are on the crystal's structure and ground state.", "The crystal's relaxation began in space group Cmcm with 8 atoms in the primitive cell, and didn't keep that symmetry."]}, "run_times": {"this_property": ["Our DFT code, r²SCAN single point with electric field gradients, 2 runs (16 atoms, spin-polarised): 1.9 min (324 k-points) and 4.3 min (672 k-points) on 16 vCPUs (AMD EPYC)."]}}